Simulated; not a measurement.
{"formula": "Ba2Au7Sb", "space_group": "P-4m2", "property": "electric field gradients and quadrupole couplings", "method": {"name": "r²SCAN", "program": "dft", "known_error": "These runs use's own PAW data, which differ from the ground state's."}, "notes": ["The gradients are for atoms at rest. Vzz is the tensor's principal value of largest size. A coupling is the size of eQVzz/h, for the isotope's tabulated quadrupole moment Q (Stone, IAEA, INDC(NDS)-0833, 2021). A site's number counts its element's sites in the structure's order.", "Spin–orbit coupling is left out, which can move the gradients at and beside Au and Sb. In our tests it moved some heavy elements' by next to nothing, and Bi's in Bi₂Se₃ by over half."], "caution": "Some of these results are doubtful; see the notes after them.", "values": {"sites": {"Ba": {"Vzz_1e21_V_per_m2": 3.42, "asymmetry": 0.29, "isotope": "137Ba", "quadrupole_coupling_size_MHz": 19.5, "highest_NQR_line_MHz": 9.88}, "Au1": {"Vzz_1e21_V_per_m2": 10.4, "asymmetry": 0.0, "Vzz_axis": "along c", "isotope": "197Au", "quadrupole_coupling_size_MHz": 138, "highest_NQR_line_MHz": 69.1}, "Au2": {"Vzz_1e21_V_per_m2": 10.7, "asymmetry": 0.0, "Vzz_axis": "along c", "isotope": "197Au", "quadrupole_coupling_size_MHz": 142, "highest_NQR_line_MHz": 71.0}, "Au3": {"Vzz_1e21_V_per_m2": 10.4, "asymmetry": 0.0, "Vzz_axis": "along c", "isotope": "197Au", "quadrupole_coupling_size_MHz": 138, "highest_NQR_line_MHz": 68.8}, "Au4": {"Vzz_1e21_V_per_m2": -23.5, "asymmetry": 0.81, "Vzz_axis": "along c (towards a neighbouring Au)", "isotope": "197Au", "quadrupole_coupling_size_MHz": 311, "highest_NQR_line_MHz": 172}, "Au5": {"Vzz_1e21_V_per_m2": -25.0, "asymmetry": 0.1, "Vzz_axis": "along c (towards a neighbouring Au)", "isotope": "197Au", "quadrupole_coupling_size_MHz": 331, "highest_NQR_line_MHz": 166}, "Sb": {"Vzz_1e21_V_per_m2": -22.4, "asymmetry": 0.0, "isotope": "121Sb", "quadrupole_coupling_size_MHz": 294, "highest_NQR_line_MHz": 88.3}}}, "structure": {"cell": {"a": 4.543, "c": 12.01}, "sites": [["Ba", "2g", 0, 0.5, 0.2386], ["Au", "1a", 0, 0, 0], ["Au", "1b", 0.5, 0.5, 0], ["Au", "1c", 0.5, 0.5, 0.5], ["Au", "2g", 0, 0.5, 0.6406], ["Au", "2g", 0, 0.5, 0.8634], ["Sb", "1d", 0, 0, 0.5]], "relaxed_in": "r²SCAN", "starting_structure": "a calculated one from the Alexandria database"}, "ground_state": {"method": "r²SCAN", "program": "dft", "energy_above_hull_meV_per_atom": 85, "magnetic_order": "none"}, "notes_on_the_results": {"notes": ["By Löwdin's projections in the DFT code, Au2's d orbitals hold 9.79 electrons, and dxy + dx²−y² − (dxz + dyz)/2 − dz² is +0.01, with z along the axis of Vzz; Au4's d orbitals hold 9.71 electrons, and dxy + dx²−y² − (dxz + dyz)/2 − dz² is −0.01, with z along the axis of Vzz; Au5's d orbitals hold 9.73 electrons, and dxy + dx²−y² − (dxz + dyz)/2 − dz² is +0.01, with z along the axis of Vzz. These counts move charge from anions to cations, so they compare only between sites with like neighbours, and to about 0.03 electron. A positive imbalance makes Vzz more positive, but uneven p orbitals, which aren't counted, often outweigh it.", "The gradient at Au1, Au2, Au3, Au4 and Au5 is less sure than the known error says. Those of linear gold(I) were 11 to 38% too small, and those of square-planar gold(III) up to 1.9 mm/s off, most of all where the measured one is near zero.", "At Ba and Sb, a coarser mesh of k-points may change the gradient by up to a quarter, or by 0.04 × 10²¹ V/m² where it is small.", "Where the asymmetry is near 1, Vzz's sign and axis say little.", "The remaining notes are on the crystal's structure and ground state.", "Started from a learned potential's guess instead, DFT relaxes the crystal into another form, with space group P-4m2 and 25.32 Å³ per atom, which is 3 meV per atom lower."]}, "run_times": {"this_property": ["r²SCAN single point with electric field gradients (10 atoms, 1,620 k-points): 3.0 min on 4 vCPUs (Intel Xeon).", "r²SCAN single point with electric field gradients on a coarser k-mesh as a check (10 atoms, 768 k-points): 52 s on 4 vCPUs (Intel Xeon).", "r²SCAN single point (10 atoms, 384 k-points): 68 s on 4 vCPUs (Intel Xeon).", "Together these used 20 vCPU-minutes."]}}